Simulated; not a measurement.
{"formula": "W3MoTe2Se6", "space_group": "P-6m2", "property": "dielectric response", "method": {"name": "r²SCAN perturbation theory for the field, and r²SCAN+rVV10 finite displacements for the vibrations, at 0 K", "program": "dft", "known_error": "In our tests against measurements, in r²SCAN, electronic permittivities over 5, in transition metals' compounds, were typically 16% too high (12 crystals), and static ones under 20 in those compounds were 13% off (10, mostly measured at room temperature)."}, "notes": ["In our tests on crystals that have gaps under 1.5 eV and no Pb or Bi, the electronic permittivity was up to 40% off.", "The indices and the reflectance, at normal incidence, hold well below the gap and above the vibrations, and the polarisability is by Clausius and Mossotti's relation. A single permittivity is a mean over directions, and the single index and the reflectance follow from the mean electronic permittivity. The principal indices are listed lowest first, and the birefringence is their spread.", "Tensors have x along a and y in the plane of a and b, and a Born tensor is that of the atom at its site's listed position, with a row for each direction of the field. An element's sites are numbered in the structure's order.", "The listed frequencies are harmonic, at Γ and transverse, with each degenerate set given once. Stability away from Γ wasn't calculated.", "The static permittivity is for a cell that keeps its shape, so it leaves out any part from a piezoelectric strain.", "The values leave out spin–orbit coupling.", "The remaining notes are on the crystal's structure and ground state.", "Without spin–orbit coupling, a narrow gap in r²SCAN+rVV10 of a compound of Sb, Te, Hg or Tl can be too wide as well as too narrow."], "caution": "Some of these results are doubtful; see the notes after them.", "structure": {"cell": {"a": 3.354, "c": 26.874}, "sites": [["W", "1a", 0, 0, 0], ["W", "2h", "1/3", "2/3", 0.2429], ["Mo", "1b", 0, 0, 0.5], ["Te", "2h", "1/3", "2/3", 0.4305], ["Se", "2g", 0, 0, 0.1816], ["Se", "2g", 0, 0, 0.3042], ["Se", "2h", "1/3", "2/3", 0.0613]], "relaxed_in": "r²SCAN+rVV10", "starting_structure": "a calculated one from the Alexandria database"}, "values": {"static_permittivity": 13.4, "electronic_permittivity": 13.0, "ionic_permittivity": 0.42, "refractive_index": 3.61, "principal_refractive_indices": [2.613, 4.014, 4.014], "birefringence": 1.401, "reflectance_below_the_gap": 0.32, "electronic_polarisability_Å3_per_formula_unit": 50.0, "static_permittivity_tensor": [[16.7, 0, 0], [0, 16.7, 0], [0, 0, 6.89]], "electronic_permittivity_tensor": [[16.1, 0, 0], [0, 16.1, 0], [0, 0, 6.83]], "born_charges_e": [{"site": "W1", "mean": -0.91, "tensor": [[-1.03, 0, 0], [0, -1.03, 0], [0, 0, -0.67]]}, {"site": "W2", "mean": -0.92, "tensor": [[-1.02, 0, 0], [0, -1.02, 0], [0, 0, -0.7]]}, {"site": "Mo", "mean": -2.43, "tensor": [[-3.25, 0, 0], [0, -3.25, 0], [0, 0, -0.8]]}, {"site": "Te", "mean": 1.21, "tensor": [[1.62, 0, 0], [0, 1.62, 0], [0, 0, 0.39]]}, {"site": "Se1", "mean": 0.46, "tensor": [[0.51, 0, 0], [0, 0.51, 0], [0, 0, 0.34]]}, {"site": "Se2", "mean": 0.47, "tensor": [[0.51, 0, 0], [0, 0.51, 0], [0, 0, 0.37]]}, {"site": "Se3", "mean": 0.46, "tensor": [[0.51, 0, 0], [0, 0.51, 0], [0, 0, 0.34]]}], "infrared_active_frequencies_cm-1": [15, 22, 26, 37, 173, 242, 243, 243, 251, 297, 303, 305], "permittivity_that_each_adds": [0.0, 0.0, 0.0, 0.0, 0.0, 0.31, 0.06, 0.04, 0.0, 0.01, 0.01, 0.0], "other_optical_frequencies_cm-1": [16, 26, 120, 172, 173, 177, 243, 250, 253, 304], "highest_polar_longitudinal_frequency_cm-1": 305}, "ground_state": {"method": "r²SCAN+rVV10", "program": "dft", "energy_above_hull_meV_per_atom": 26, "magnetic_order": "none"}, "notes_on_the_results": {"notes": ["The least direct gap is only 1.02 eV in r²SCAN+rVV10, whose gaps are usually too narrow, so the electronic permittivity and the figures that grow with it may be too large. In our tests r²SCAN's ε∞ was 7% above measurement in GaAs, but 29% in Cu₂O, whose band edge has d states.", "Of the 0.42 that the ions add to the mean permittivity, 0.31 comes from the vibration at 242 cm⁻¹ (kinetic energy 72% Mo and 27% Te), 0.06 from that at 243 cm⁻¹ (54% Se and 46% W) and 0.04 from that at 243 cm⁻¹ (54% Se and 46% W). The polar vibrations' mean frequency, weighted by what each adds and taken over inverse squares, is 244 cm⁻¹. That leaves out those under 242 cm⁻¹, which together add under 0.01.", "The lowest optical vibration's kinetic energy is 32% Te, 30% W, 26% Se and 12% Mo, and the highest one's 55% Se and 45% W.", "The lowest frequency is too near zero to tell whether the crystal would distort, since for such a vibration a real one under 20 cm⁻¹ can't be told from an imaginary one.", "The remaining notes are on the crystal's structure and ground state.", "Learned potentials relaxed some other structures of this formula and put them higher, and DFT didn't calculate them, so one may still be lower."]}, "run_times": {"this_property": ["r²SCAN+rVV10 finite-difference Γ-point phonons with their ground state (12 atoms, 162 k-points): 2.2 min on 16 vCPUs (AMD EPYC).", "r²SCAN DFPT permittivity and Born charges with their ground state (12 atoms, 162 k-points, further k-points of its own for the field's response): 39 s on 16 vCPUs (AMD EPYC).", "Together these used 46 vCPU-minutes."]}}